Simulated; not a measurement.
{"formula": "Mg2RuIn", "space_group": "Immm", "property": "relaxed structure and formation energy", "method": {"name": "r²SCAN", "program": "our DFT code", "known_error": "On alloys and other crystals with few anions or none in our tests, it missed measured formation enthalpies by 0.05 eV per atom and volumes by 1.5% on average. Its competing phases and elements may have used any of our builds. Put on one zero, their energies agreed within 0.13 meV per atom in nine of ten, but about one magnetic run in fifty ended in another state."}, "notes": ["A learned potential took the relaxation's first steps, and DFT finished it. No distortion of lower symmetry was looked for, except any that an order of spins or orbitals brings, so the crystal may be unstable against one.", "The hull is built from a list of measured and predicted phases of these elements, in the same method. Most of those were relaxed by a learned potential and then loosely by DFT, which in a few left the potential's cell as it was.", "In our tests the cohesive energies of 22 transition metals missed by 0.4 eV per atom on average, and a compound carries its elements' errors in proportion.", "The states at the Fermi level are averaged over about 0.1 eV.", "The formation energy is relative to hcp Mg, hcp Ru and tetragonal In.", "Our list of phases has no other structure of this formula, so none was compared."], "structure": {"cell": {"a": 3.347, "b": 4.524, "c": 9.404}, "sites": [["Mg", "4i", 0, 0, 0.2254], ["Ru", "2b", 0, 0.5, 0.5], ["In", "2d", 0.5, 0, 0.5]], "relaxed_in": "r²SCAN", "before_relaxation": {"source": "a calculated one from the Alexandria database", "space_group": "Immm", "cell": {"a": 3.36, "b": 4.564, "c": 9.517}, "sites": [["Mg", "4i", 0, 0, 0.2245], ["Ru", "2b", 0, 0.5, 0.5], ["In", "2d", 0.5, 0, 0.5]]}}, "values": {"formation_energy_eV_per_atom": -0.108, "energy_above_hull_meV_per_atom": 48, "cohesive_energy_eV_per_atom": 3.14, "band_gap_eV": 0.0, "states_at_fermi_level_per_eV_per_atom": 0.25, "unenhanced_sommerfeld_coefficient_mJ_per_K2_per_mol_of_atoms": 0.6, "density_g_per_cm3": 6.17, "volume_Å3_per_atom": 17.8, "magnetic_order": "none", "dimensions_of_bonding": 3, "is_polar": false, "nearest_neighbours_Å": {"Mg–Ru": 2.7, "Ru–In": 2.81}, "neighbours": {"Mg": "2 Ru at 2.70 Å, 4 Mg at 2.85 Å and 4 In (2 at 3.08 and 2 at 3.10 Å)", "Ru": "4 Mg at 2.70 Å and 4 In at 2.81 Å", "In": "4 Ru at 2.81 Å, 8 Mg (4 at 3.08 and 4 at 3.10 Å) and 2 In at 3.35 Å"}, "shortest_distances_of_other_pairs_Å": {"Ru–Ru": 3.35}, "lowest_mixture_of_other_formulas": [{"formula": "Mg3Ru2", "space_group": "P4_132", "share_of_atoms": 0.5, "formation_energy_eV_per_atom": -0.138, "structure_is_from": "the Materials Project"}, {"formula": "Mg2In", "space_group": "P-62m", "share_of_atoms": 0.3, "formation_energy_eV_per_atom": -0.13, "structure_is_from": "the Materials Project"}, {"formula": "RuIn3", "space_group": "P4_2/mnm", "share_of_atoms": 0.2, "formation_energy_eV_per_atom": -0.243, "structure_is_from": "the Materials Project"}], "energy_above_that_mixture_meV_per_atom": 48}, "repeats": [{"of": "relaxation and ground state", "report": ["VASP relaxed Mg₂RuIn again in r²SCAN, from our DFT code's structure but with its own starting spins, with VASP's own PAW files and energies of the elements. Our DFT code's values are in brackets.", "It has space group Immm, with a = 3.348 Å (3.347 Å), b = 4.520 Å (4.524 Å), c = 9.385 Å (9.404 Å), and no atom shifted by more than 0.003 Å within the cell.", "Formation energy: −0.113 eV per atom (−0.108).", "Volume: 17.75 Å³ per atom (17.80).", "Gap: 0.00 eV (0.00)."], "run_times": {"this_calculation": ["The learned potential PET-OMat, finite-difference Hessian to precondition DFT's relaxation, 2 runs (4 atoms): 9 to 11 s each on 4 vCPUs (AMD EPYC)."]}}], "notes_on_the_results": {"notes": ["No lower state came from starting with parallel or opposed spins."]}, "run_times": {"relaxation_and_ground_state": ["The learned potential PET-MAD, first guess at the structure, which DFT may not use (4 atoms): 11 s on 4 vCPUs (AMD EPYC).", "Our DFT code, r²SCAN single point, 9 runs: from 6 s (4 atoms, 512 k-points, light settings) to 26 s (4 atoms, 480 k-points, spin-polarised, light settings) on 4 vCPUs (Intel Xeon), summing to 1.9 min.", "Our DFT code, r²SCAN single point (8 atoms, 288 k-points, spin-polarised, light settings): 6 s on 16 vCPUs (Intel Xeon).", "Our DFT code, r²SCAN relaxation (4 atoms, 512 k-points, 7 steps): 42 s on 4 vCPUs (Intel Xeon).", "Our DFT code, r²SCAN relaxation (4 atoms, 3,000 k-points, 4 steps): 14 s on 16 vCPUs (Intel Xeon).", "Our DFT code, r²SCAN single point with band energies (4 atoms, 648 k-points, bands at 478 k-points): 16 s on 4 vCPUs (Intel Xeon).", "Together these used 18 vCPU-minutes."]}}